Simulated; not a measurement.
{"formula": "TlW(PO4)2", "space_group": "P-1", "property": "band gap", "method": {"name": "HSE06, without phonons or spin–orbit coupling", "program": "dft", "known_error": "In our one test on a magnet of a 4d or 5d metal HSE06's gap was about 2 eV wider than the measured one, and in 44 magnetic insulators of 3d metals it missed by 0.7 eV on average."}, "notes": ["The least direct gap is taken within one spin.", "Spin–orbit coupling, which is left out, may narrow this gap.", "In our tests on 202 insulators with thallium, it took 0.15 eV off the gap in the median, and up to 1.0.", "An atomic sphere holds only a third to three quarters of a 4d or 5d ion's spin.", "Coordinates of k are in the reciprocal axes of the conventional cell.", "The remaining notes are on the crystal's structure and ground state.", "The gap in r²SCAN+U may be too narrow, but a U on Mo or W can also open a gap in a crystal that is really a metal.", "The magnetic orders were compared without spin–orbit coupling, which is strong on W, and can change which is lowest.", "r²SCAN+U can choose the wrong magnetic order, or give one to a crystal that really has none.", "A U can give moments to a compound with one d electron that really has none, as it does the metal SrVO₃, and VO₂, whose ions really pair.", "With a U, an order of the d orbitals can distort a crystal far more than it really does."], "caution": "Some of these results are doubtful; see the notes after them.", "values": {"band_gap_eV": 1.56, "gap_type": "indirect, but nearly direct", "valence_top_at": "zone-boundary point k = (0, 0.5, 0)", "conduction_bottom_at": "zone-boundary point k = (0, 0.5, −0.5)", "least_direct_gap_eV": 1.58, "least_direct_gap_at": "zone-boundary point k = (0, 0.5, −0.5)", "band_gap_with_spin_orbit_eV": null, "sizes_of_the_largest_moments_within_atomic_spheres_μB": {"W": 0.44}}, "structure": {"cell": {"a": 4.868, "b": 4.879, "c": 8.973, "alpha": 105.07, "beta": 90.14, "gamma": 119.21}, "sites": [["Tl", "1a", 0, 0, 0], ["W", "1f", 0.5, 0, 0.5], ["P", "2i", 0.225, 0.4661, 0.7045], ["O", "2i", 0.1133, 0.8435, 0.3541], ["O", "2i", 0.2402, 0.7244, 0.6295], ["O", "2i", 0.301, 0.5879, 0.8772], ["O", "2i", 0.4596, 0.356, 0.6287]], "relaxed_in": "r²SCAN+U (U = 3 eV on W)", "starting_structure": "a calculated one from the Alexandria database"}, "ground_state": {"method": "r²SCAN+U", "program": "dft", "energy_above_hull_meV_per_atom": 9, "band_gap_eV": 1.55, "band_gap_with_spin_orbit_eV": 1.57, "magnetic_order": "ferromagnetic", "kind_of_order_is_decided_in_this_method": false}, "notes_on_the_results": {"notes": ["Both edges belong to the majority spin.", "HSE06 can hold up moments and open a false gap in a compound of a 4d or 5d metal that is really a metal, as many ruthenates and molybdates are.", "HSE06 with spin–orbit coupling isn't set up here for magnets. The change that the coupling makes in r²SCAN+U would leave a gap of 1.57 eV, but what it does to this partly filled shell there needn't hold in HSE06.", "The remaining notes are on the crystal's structure and ground state.", "The crystal's relaxation began in space group R-3 with 12 atoms in the primitive cell, and didn't keep that symmetry.", "The magnetic order is undecided, since the lowest states are too close to rank with confidence."]}, "run_times": {"this_property": ["HSE06 single point with band energies, 2 runs (12 atoms, 60 k-points, bands at 6 k-points, spin-polarised): 54 to 67 s each on 16 vCPUs (Intel Xeon).", "PBEsol+U single point, 2 runs (12 atoms, 18 k-points, spin-polarised): 8 to 12 s each on 4 vCPUs (Intel Xeon).", "PBEsol+U search for the lowest filling of the orbitals (12 atoms, 18 k-points, spin-polarised, light settings): 61 s on 4 vCPUs (Intel Xeon).", "Together these used 38 vCPU-minutes."]}}